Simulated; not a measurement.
{"series": "Loss of allyl from M(allyl)(CO)3 as a radical, in the gas", "what_changes": "the central atom, M", "about": "These values are gathered from the members' own records, and the series may have further members that aren't given here. A pair of members is compared in the methods that have both. The methods disagree on it if two put it in opposite orders, each by more than any stated margin, and it's otherwise too close to tell if one is within that margin. Signs are counted likewise. A percentage is null where the mean size is within the margin. Agreement between methods doesn't show that they're right.", "quantities": [{"quantity": "the reaction's enthalpy at 298 K, in kJ/mol", "methods_and_checks": ["Single points, in Gaussian bases, on PBE0-D3(BJ) structures, with shared vibrational and spin–orbit terms. CCSD(T) is in a triple-zeta basis, with MP2's correction to quadruple zeta. A member may never have been made. The check that follows covers only the members that are marked as within it. On 30 measured transition metals' bond enthalpies (nearly all to F, Cl or methyl, and none of them to Zr or Hf), ωB97M-V is off by a mean of 18 kJ/mol (4.8%), and passes the marks that were set beforehand."], "members": [{"member": "Co(allyl)(CO)3", "note": "ωB97M-V's reaction energy is 68 kJ/mol below CCSD(T)'s 291 (both electronic), so the main value is unsure. CCSD(T) is unsure for Co(allyl)(CO)3, whose T1 diagnostic is 0.050. The DFT code warned of allyl in CCSD(T) (reference not lowest), so that method's value is less sure. Its own record has more doubts.", "ωB97M-V": 208.6, "PBE0-D3(BJ)": 205.0, "r²SCAN-D4": 236.2, "ωB97M(2)": 382.3, "CCSD(T)": 276.9}, {"member": "Rh(allyl)(CO)3", "note": "The reaction energy by ωB97M(2) lies 38 kJ/mol outside the range of ωB97M-V, PBE0-D3(BJ) and r²SCAN-D4. Either side may be wrong, as where one determinant describes a species badly. The DFT code warned of allyl in CCSD(T) (reference not lowest), so that method's value is less sure.", "ωB97M-V": 227.2, "PBE0-D3(BJ)": 218.2, "r²SCAN-D4": 216.4, "ωB97M(2)": 264.7, "CCSD(T)": 247.0}, {"member": "Ir(allyl)(CO)3", "note": "The DFT code warned of allyl in CCSD(T) (reference not lowest), so that method's value is less sure.", "ωB97M-V": 273.9, "PBE0-D3(BJ)": 262.5, "r²SCAN-D4": 245.6, "ωB97M(2)": 298.0, "CCSD(T)": 274.4}], "agreement": {"margin": 4.0, "all methods": {"on_each_member's_sign": {"agree": 3, "disagree": 0}, "on_each_pair's_order": {"agree": 1, "disagree": 2}}, "PBE0-D3(BJ) against ωB97M-V": {"on_each_member's_sign": {"agree": 3, "disagree": 0}, "on_each_pair's_order": {"agree": 3, "disagree": 0}, "mean_difference": -8.0, "mean_absolute_difference_as_percent_of_the_mean_size": 3.4, "mean_absolute_difference_in_changes_between_members_as_percent_of_their_mean_size": 11.9}, "r²SCAN-D4 against ωB97M-V": {"on_each_member's_sign": {"agree": 3, "disagree": 0}, "on_each_pair's_order": {"agree": 2, "disagree": 1}, "mean_difference": -3.83, "mean_absolute_difference_as_percent_of_the_mean_size": 9.4, "mean_absolute_difference_in_changes_between_members_as_percent_of_their_mean_size": 85.6}, "ωB97M(2) against ωB97M-V": {"on_each_member's_sign": {"agree": 3, "disagree": 0}, "on_each_pair's_order": {"agree": 1, "disagree": 2}, "mean_difference": 78.4, "mean_absolute_difference_as_percent_of_the_mean_size": 33.2, "mean_absolute_difference_in_changes_between_members_as_percent_of_their_mean_size": 229.1}, "CCSD(T) against ωB97M-V": {"on_each_member's_sign": {"agree": 3, "disagree": 0}, "on_each_pair's_order": {"agree": 1, "disagree": 1, "too_close_to_tell": 1}, "mean_difference": 29.5, "mean_absolute_difference_as_percent_of_the_mean_size": 12.5, "mean_absolute_difference_in_changes_between_members_as_percent_of_their_mean_size": 103.8}}}]}